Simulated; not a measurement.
{"formula": "C10H8CdN2O2S2", "space_group": "P2_1/c", "property": "refractive index and optical absorption", "method": {"name": "r²SCAN+rVV10 by independent particles, moved to HSE06's gap, without excitons, local fields, phonons or spin–orbit coupling", "program": "dft", "known_error": "In our tests on 54 crystals with direct gaps over 1.2 eV, it missed the refractive index measured below the gap by 3% on average, while Abbe numbers were about a quarter too high, and absorption near the edge was often only half the measured."}, "notes": ["Local fields would lower the index and the absorption most for light polarised perpendicular to its chains.", "The onsets share the error of HSE06's gap. In our tests on 150 semiconductors to which it gave 1 to 4 eV, HSE06 missed the measured gap by 0.3 eV on average, and was up to about 1 eV too narrow in ionic ones.", "Coordinates of k are in the reciprocal axes of the conventional cell.", "The remaining notes are on the crystal's structure and ground state.", "The gap in r²SCAN+rVV10 is typically 20 to 30% too narrow, by our tests."], "structure": {"cell": {"a": 3.757, "b": 18.602, "c": 8.623, "beta": 112.02}, "sites": [["N", "4e", 0.0122, 0.0748, 0.3262], ["H", "4e", 0.1661, 0.7575, 0.0058], ["H", "4e", 0.2554, 0.1625, 0.69], ["H", "4e", 0.3657, 0.0476, 0.5659], ["H", "4e", 0.4753, 0.7275, 0.3063], ["Cd", "2a", 0, 0, 0], ["C", "4e", 0.1195, 0.1541, 0.5563], ["C", "4e", 0.1152, 0.7056, 0.0509], ["C", "4e", 0.1807, 0.0898, 0.492], ["C", "4e", 0.2316, 0.6234, 0.2839], ["C", "4e", 0.2873, 0.6895, 0.2189], ["O", "4e", 0.0876, 0.0118, 0.2762], ["S", "4e", 0.46, 0.6032, 0.4937]], "relaxed_in": "r²SCAN+rVV10", "starting_structure": "a measured one from the Crystallography Open Database"}, "values": {"refractive_index_at_long_wavelengths": 1.97, "electronic_permittivity": 3.88, "refractive_index_at_589_nm": 2.06, "refractive_index_at_589_nm_by_polarisation": {"at 11° from a": 1.8, "along b": 2.12, "at 33° from c": 2.24}, "birefringence_at_long_wavelengths": 0.365, "birefringence_at_589_nm": 0.438, "abbe_number": 13, "onset_of_direct_absorption_at_1_per_μm_eV": 3.35, "onset_above_band_gap_eV": 0.32, "onset_of_direct_absorption_at_10_per_μm_eV": 3.75, "direct_absorption_at_589_nm_per_μm": 0, "efficiency_of_an_ideal_solar_cell_0.5_μm_thick_by_direct_absorption_percent": 1.8}, "ground_state": {"method": "r²SCAN+rVV10", "program": "dft", "energy_above_hull_meV_per_atom": 353, "magnetic_order": "none"}, "notes_on_the_results": {"notes": ["Every transition is moved up by 0.69 eV, which makes the least direct gap 3.35 eV, as in HSE06. The band gap in HSE06 is 3.03 eV, and without phonons nothing is absorbed between the two.", "The transition across r²SCAN+rVV10's least direct gap, at a point near k = (0.01, 0, 0.43), is weak: its Kane energy 2|p|²/m is 0.60 eV, as a mean over polarisations. Several states lie at each end, and the Kane energy is summed over those at one end. The first transition at that point whose mean Kane energy is 1 eV or more lies 0.57 eV higher.", "Some polarisation reaches 1 per μm at 3.35 eV, and at 3.74 eV all of them do, a spread of 0.39 eV. The first polarisation lies at 56° from a and the last at 23° from c, 80° apart.", "Up to 10 eV, the mean ε₂, smoothed by 0.1 eV, has peaks of 5.7 at 4.8 eV, 2.5 at 6.5 eV, 2.7 at 7.9 eV and 1.9 at 8.8 eV.", "Sunlight (AM1.5G) offers 1.7 mA/cm² above the band gap of 3.03 eV, of which a film 500 nm thick on a mirror, with no reflection at its front, absorbs 0.7 by direct transitions. With only the radiative loss of a perfect absorber with that gap, a film's efficiency would be 1.8%. With so indirect a gap a real film also absorbs with a phonon's help, as silicon does, and could be far more efficient."]}, "run_times": {"this_property": ["HSE06 single point with band energies (50 atoms, 24 k-points, bands at 5 k-points): 38 s on 32 vCPUs (AMD EPYC).", "r²SCAN+rVV10 single point with independent-particle optics (50 atoms, 32 k-points, 232 bands, k·p interpolation between the k-points): 57 s on 16 vCPUs (AMD EPYC).", "r²SCAN+rVV10 single point with independent-particle optics (50 atoms, 32 k-points, 1 k-point for the optics, 73 empty bands): 29 s on 16 vCPUs (AMD EPYC).", "Together these used 43 vCPU-minutes."]}}